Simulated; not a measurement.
{"formula": "Fe(SO4)2", "space_group": "R3", "property": "effective masses", "method": {"name": "r²SCAN+U without spin–orbit coupling or phonons, as the bare bands' conductivity masses, averaged over each edge's carriers at 300 K", "program": "The DFT code and BoltzTraP2 26.3.1"}, "notes": ["A carrier's mass is the harmonic mean over directions.", "The distance to the next band is the least at one k-point, among the states within 0.1 eV of the edge.", "A density-of-states mass is that of one band with both spins which would hold as many carriers.", "The moments are held in their order, which a real crystal may have lost at 300 K. Another order, even of nearly the same energy, can halve or double a heavy mass.", "Values are capped at 50 mₑ. A heavier mass is only rough, and the interpolation's noise can make it far too light.", "These masses can depend strongly on the U, and with the same U two codes differed by a quarter in one of our tests. Real carriers in such a crystal may hop as small polarons, which are left out.", "Coordinates of k are in the reciprocal axes of the conventional cell.", "The remaining notes are on the crystal's structure and ground state.", "In our tests on oxides, the gap in r²SCAN with a U missed measured ones by 0.5 eV on average, and was about as often too wide as too narrow.", "r²SCAN+U can choose the wrong magnetic order, or give one to a crystal that really has none."], "caution": "Some of these results are doubtful; see the notes after them.", "structure": {"cell": {"a": 8.443, "c": 21.759}, "sites": [["Fe", "3a", 0, 0, 0], ["Fe", "3a", 0, 0, 0.2148], ["Fe", "3a", 0, 0, 0.4979], ["S", "9b", 0.0019, 0.7108, 0.6066], ["S", "9b", 0.0079, 0.2884, 0.1042], ["O", "9b", 0.0212, 0.2016, 0.1616], ["O", "9b", 0.0001, 0.8046, 0.5497], ["O", "9b", 0.0213, 0.201, 0.443], ["O", "9b", 0.0721, 0.2232, 0.0514], ["O", "9b", 0.0871, 0.5154, 0.428], ["O", "9b", 0.1554, 0.6988, 0.9323], ["O", "9b", 0.1581, 0.715, 0.3274], ["O", "9b", 0.1918, 0.7446, 0.6138]], "relaxed_in": "r²SCAN+U (U = 2.5 eV on Fe)", "starting_structure": "a calculated one from the Materials Project"}, "values": {"electron_mass_mₑ": 15, "electron_masses_by_direction_mₑ": {"in the ab plane": "over 50", "along c": 5.8}, "electron_density_of_states_mass_mₑ": 9.6, "effective_density_of_conduction_states_at_300_K_per_cm3": 7.4e+20, "conduction_bottom_at": "Γ", "distance_to_the_next_conduction_band_of_its_spin_eV": 0.0, "distance_to_the_conduction_bottom_of_the_other_spin_eV": 2.12, "hole_mass_mₑ": 18, "hole_masses_by_direction_mₑ": {"in the ab plane": 15, "along c": 31}, "hole_density_of_states_mass_mₑ": 11, "effective_density_of_valence_states_at_300_K_per_cm3": 9.4e+20, "valence_top_at": "near k = (0.29, 0.35, 0.28)", "distance_to_the_next_valence_band_of_its_spin_eV": 0.0, "distance_to_the_valence_top_of_the_other_spin_eV": 0.2}, "ground_state": {"method": "r²SCAN+U", "program": "dft", "energy_above_hull_meV_per_atom": 104, "magnetic_order": "ferrimagnetic"}, "notes_on_the_results": {"notes": ["Electrons, whose edge lies at Γ: 100 mₑ in the ab plane and 5.75 along c, with a harmonic mean of 15.5. Their density-of-states mass, that of one band with both spins which would hold as many carriers as all their valleys do, is 9.56 mₑ. At the edge's own wavevector, the next band of its spin lies 0.13 eV higher. Among the states within 0.1 eV of the edge, that vertical distance falls to zero. The other spin's edge lies about 2.12 eV higher.", "HSE06 puts the valence top near k = (0.1, 0.28, 0.02), so the holes' masses may differ from these.", "The gap of these bands, 0.25 eV, is well under HSE06's, 0.77, but HSE06 can overstate the gaps of such compounds, so either may be the nearer.", "The real crystal may be a metal, without these band edges."], "on_the_method": {"known_error": "We have no test on magnets or on bands as narrow as its electrons' and holes', whose masses depend strongly on the functional and the U, and whose real carriers often hop as small polarons."}}, "run_times": {"this_property": ["r²SCAN+U single point with band energies, 6 runs (33 atoms, 98 k-points, spin-polarised): from 34 s (bands at 1 k-point) to 6.7 min (bands at 320 k-points) on 16 vCPUs (Intel Xeon), summing to 19 min.", "BoltzTraP2, band interpolation and Boltzmann transport (33 atoms, 16 bands, 378 irreducible k-points): 5 s on 4 vCPUs (AMD EPYC).", "Together these used 5.2 vCPU-hours."]}}